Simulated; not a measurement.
{"title": "Te in place of Ge, by its depth in H-covered Ge(110)", "sort": "surface segregation", "process": "epitaxy on Ge from the vapour, or its doping, pretreatment or contamination", "equation": "Te (deep) + Ge (shallow) → Te (shallow) + Ge (deep)", "surface": "H-covered Ge(110): unreconstructed. Each dangling bond bears H.", "series": [{"series": "surface segregation, as the dopant changes (crystal: Ge; face: (110); cover: H)", "what_changes": "the dopant", "here": "Te"}, {"series": "surface segregation, as the crystal changes (dopant: Te; face: (110); cover: H)", "what_changes": "the crystal", "here": "Ge"}, {"series": "surface segregation, as the face changes (dopant: Te; crystal: Ge; cover: H)", "what_changes": "the face", "here": "(110)"}, {"series": "surface segregation, as the cover changes (dopant: Te; crystal: Ge; face: (110))", "what_changes": "the cover", "here": "H"}], "method": {"slab": "The slab has 9 atomic layers, and was built at the bulk's r²SCAN+rVV10 lattice constants. Its lowest layer is held, as is the underside's ending of H. The top's reconstruction and cover were chosen, and weren't tested against others. The dopant was relaxed from the lattice's sites, and from those with four neighbours in the lattice also with one bond stretched. No other form, such as an interstitial, was searched for. For this record DFT relaxed all but the 24 held atoms of the slab's 132 (Ge₁₀₇H₂₄Te), in a periodic cell of 12.00 by 11.31 Å at 90° (1.36 nm²) that is 32.5 Å high.", "dft": "Plane-wave PAW DFT in our DFT code, with a cutoff of 510 eV (around which the plane waves fade out), a 2×2 mesh of k-points shifted from Γ by 0.5 and 0.5 of a step, Gaussian smearing of 0.02 eV and a dipole correction. Each gas is one molecule in a box, at the same cutoff. Structures were converged on r²SCAN+rVV10's own forces, to 0.03 eV/Å unless a doubt says otherwise, by our optimiser, in which a learned potential only chooses the next point. Each energy is then a single point with a search for lower electronic states, magnetic ones included. The values in HSE06-D3(BJ), rev-vdW-DF2, RPBE and ωB97M-V are such single points on r²SCAN+rVV10's structures, and not those methods' own minima or saddles. RPBE has no dispersion term, so can put a state that dispersion binds, as it does a large adsorbed molecule, far too high.", "search": "Each slab was relaxed by DFT from the built lattice, with no search for rebuilt forms, so a lower form may exist."}, "known_errors": ["This sort of step missed our check against measurements. Against 6 measured segregation enthalpies on Si(001) and Ge(001), r²SCAN+rVV10 was off by 0.29 eV on average (53% of their mean size), and too low in 4. On the same structures the error was 0.30 eV (53%) in HSE06-D3(BJ), 0.26 eV (47%) in rev-vdW-DF2, 0.28 eV (51%) in RPBE. Of 9 differences over 0.3 eV between those cases, r²SCAN+rVV10 had the right sign in 8, and was off by 0.39 eV (72%) on average. The references are all one laboratory's, from growth that may not have reached equilibrium, and no compound was checked.", "On our structures, mostly of non-metals, VASP's single points repeated 133 of r²SCAN+rVV10's barriers to 0.008 eV on average (1% of their mean size), and 159 reaction energies to 0.012 eV (1%). A finer k-mesh moved such values by under 0.01 eV on average (under 1%), and by 0.17 eV at most.", "Segregation energies can depend more on the k-mesh than that average, where the dopant gives a carrier. A dopant can also give its carrier to the surface's own states, and its energy then needn't have levelled off by the deep reference's layer.", "Energies are electronic ones, extrapolated to no smearing, with no zero-point, thermal or entropy terms and no spin–orbit coupling. They hold for this slab and coverage, and the slab's size wasn't varied for this case."], "doubts": ["Some of these results are doubtful; see the notes after them."], "values": [{"quantity": "segregation energy to the top atomic layer", "definition": "The neutral slab's energy with the Te atom there, less that with it in the sixth atomic layer, so it's negative where the shallower site is favoured. There is one Te atom to 136 Å² of the face, so neither state is the dilute bulk's. In a covered site the Te atom starts bonded to that site's H.", "eV": {"r²SCAN+rVV10": -1.3, "HSE06-D3(BJ)": -1.36, "rev-vdW-DF2": -1.14, "RPBE": -1.24}, "agreement": "The slab's 3 methods with dispersion agree on the sign, and span 0.22 eV, or 17% of r²SCAN+rVV10's value. RPBE, without dispersion, has the same sign as r²SCAN+rVV10."}, {"quantity": "segregation energy to the second atomic layer", "definition": "As for the value before, at this site.", "eV": {"r²SCAN+rVV10": -0.98, "HSE06-D3(BJ)": -1.06, "rev-vdW-DF2": -0.93, "RPBE": -1.05}, "agreement": "The slab's 3 methods with dispersion agree on the sign, and span 0.13 eV, or 13% of r²SCAN+rVV10's value. RPBE, without dispersion, has the same sign as r²SCAN+rVV10."}, {"quantity": "segregation energy to the third atomic layer", "definition": "As for the value before, at this site.", "eV": {"r²SCAN+rVV10": -0.01, "HSE06-D3(BJ)": 0.02, "rev-vdW-DF2": -0.03, "RPBE": -0.08}, "agreement": "The slab's 3 methods with dispersion lie on both sides of zero, and span 0.05 eV."}, {"quantity": "segregation energy to the fourth atomic layer", "definition": "As for the value before, at this site.", "eV": {"r²SCAN+rVV10": -0.02, "HSE06-D3(BJ)": -0.01, "rev-vdW-DF2": -0.04, "RPBE": -0.05}, "agreement": "The slab's 3 methods with dispersion agree on the sign, and span 0.03 eV."}, {"quantity": "segregation energy to the top atomic layer, with that site's H gone to the gas as ½ H₂", "definition": "The energy of the slab with a bare Te atom in its top layer and of half a H₂ molecule, less that of the wholly covered slab with the Te atom in the sixth atomic layer.", "eV": {"r²SCAN+rVV10": -1.75, "HSE06-D3(BJ)": -1.77, "rev-vdW-DF2": -1.53, "RPBE": -1.73}, "agreement": "The slab's 3 methods with dispersion agree on the sign, and span 0.24 eV, or 14% of r²SCAN+rVV10's value. RPBE, without dispersion, has the same sign as r²SCAN+rVV10."}], "states": {"about": "All of these are r²SCAN+rVV10's, unless a key names another method. An atom's number is its place in the cell, and a bonded neighbour is any atom within about 1.3 times the sum of the covalent radii, which at a saddle can be a mere contact. Bader's charges are left out where their basins were doubtful, and on a slab with covalent bonds between like atoms, where their signs can mislead. Löwdin's are on another scale, and are too positive by the electrons that their orbitals miss, as their mean shows. Atoms' moments are Hirshfeld's. A slab's gap and edges are those of the whole thin slab at its k-points, surface states and underside included, so they aren't the material's own. Those points omit Γ, so they can overstate even the slab's gap, and serve only to compare states. Where a molecule has no bound empty level, its LUMO is a state of its box. The dipole is the whole cell's, and is positive where its positive end is on top.", "each": [{"state": "Te in the top atomic layer", "formula": "Ge₁₀₇H₂₄Te", "forms_relaxed_by_dft": 1, "bonded_neighbours_Å": {"Te8": "H131 1.74, Ge4 2.66, Ge5 2.66, Ge20 3.14"}, "loewdin_charges_e": {"Te8": 0.42, "mean of all atoms": 0.03}, "gap_eV": {"r²SCAN+rVV10": 1.33, "HSE06-D3(BJ)": 1.68}, "band_edges_from_the_vacuum_eV": {"r²SCAN+rVV10": {"highest_filled": -4.46, "lowest_empty": -3.13}, "HSE06-D3(BJ)": {"highest_filled": -4.6, "lowest_empty": -2.91}}, "dipole_e_Å": 0.15, "positions_Å": "Ge4 1.82 4.06 23.23; Ge5 6.19 4.06 23.23; Te8 4.00 5.27 24.16; Ge20 4.00 6.88 21.47; H131 4.00 4.08 25.43"}, {"state": "Te in the second atomic layer", "formula": "Ge₁₀₇H₂₄Te", "forms_relaxed_by_dft": 2, "bonded_neighbours_Å": {"Te20": "Ge32 2.67, Ge23 2.68, Ge22 2.68"}, "loewdin_charges_e": {"Te20": 0.3, "mean of all atoms": 0.03}, "gap_eV": {"r²SCAN+rVV10": 1.38, "HSE06-D3(BJ)": 1.74}, "band_edges_from_the_vacuum_eV": {"r²SCAN+rVV10": {"highest_filled": -5.15, "lowest_empty": -3.77}, "HSE06-D3(BJ)": {"highest_filled": -5.32, "lowest_empty": -3.59}}, "dipole_e_Å": -0.4, "positions_Å": "Te20 4.00 6.93 21.42; Ge22 1.89 8.56 21.20; Ge23 6.11 8.56 21.20; Ge32 4.00 5.60 19.10"}, {"state": "Te in the third atomic layer", "formula": "Ge₁₀₇H₂₄Te", "forms_relaxed_by_dft": 2, "bonded_neighbours_Å": {"Te32": "Ge29 2.72, Ge28 2.72, Ge44 2.81, Ge20 2.84"}, "loewdin_charges_e": {"Te32": 0.29, "mean of all atoms": 0.03}, "gap_eV": {"r²SCAN+rVV10": 0.39, "HSE06-D3(BJ)": 0.54}, "band_edges_from_the_vacuum_eV": {"r²SCAN+rVV10": {"highest_filled": -3.6, "lowest_empty": -3.22}, "HSE06-D3(BJ)": {"highest_filled": -3.57, "lowest_empty": -3.03}}, "dipole_e_Å": 0.06, "positions_Å": "Ge20 4.00 7.26 21.79; Ge28 1.84 4.10 19.27; Ge29 6.16 4.10 19.27; Te32 4.00 5.74 19.40; Ge44 4.00 7.19 16.99"}, {"state": "Te in the fourth atomic layer", "formula": "Ge₁₀₇H₂₄Te", "forms_relaxed_by_dft": 2, "bonded_neighbours_Å": {"Te44": "Ge47 2.74, Ge46 2.74, Ge32 2.78, Ge56 2.79"}, "loewdin_charges_e": {"Te44": 0.29, "mean of all atoms": 0.03}, "gap_eV": {"r²SCAN+rVV10": 0.35, "HSE06-D3(BJ)": 0.49}, "band_edges_from_the_vacuum_eV": {"r²SCAN+rVV10": {"highest_filled": -3.57, "lowest_empty": -3.22}, "HSE06-D3(BJ)": {"highest_filled": -3.52, "lowest_empty": -3.03}}, "dipole_e_Å": 0.04, "positions_Å": "Ge32 4.00 5.49 19.59; Te44 4.00 7.06 17.30; Ge46 1.78 8.68 17.27; Ge47 6.21 8.67 17.27; Ge56 4.00 5.49 15.00"}, {"state": "Te in the sixth atomic layer", "formula": "Ge₁₀₇H₂₄Te", "forms_relaxed_by_dft": 2, "bonded_neighbours_Å": {"Te68": "Ge70 2.75, Ge71 2.75, Ge80 2.75, Ge56 2.79"}, "loewdin_charges_e": {"Te68": 0.28, "mean of all atoms": 0.03}, "gap_eV": {"r²SCAN+rVV10": 0.34, "HSE06-D3(BJ)": 0.48}, "band_edges_from_the_vacuum_eV": {"r²SCAN+rVV10": {"highest_filled": -3.62, "lowest_empty": -3.28}, "HSE06-D3(BJ)": {"highest_filled": -3.55, "lowest_empty": -3.08}}, "dipole_e_Å": -0.05, "positions_Å": "Ge56 4.00 5.46 15.57; Te68 4.00 7.07 13.29; Ge70 1.77 8.68 13.27; Ge71 6.23 8.68 13.27; Ge80 4.00 5.50 11.03"}, {"state": "Te in the top atomic layer, without that site's H", "formula": "Ge₁₀₇H₂₃Te", "forms_relaxed_by_dft": 1, "bonded_neighbours_Å": {"Te8": "Ge5 2.62, Ge4 2.62, Ge20 3.16"}, "loewdin_charges_e": {"Te8": 0.11, "mean of all atoms": 0.03}, "moments_muB": {"cell": 1.0, "Ge20": 0.29, "Te8": 0.27}, "gap_eV": {"r²SCAN+rVV10": 0.57, "HSE06-D3(BJ)": 0.82}, "band_edges_from_the_vacuum_eV": {"r²SCAN+rVV10": {"highest_filled": -4.18, "lowest_empty": -3.61}, "HSE06-D3(BJ)": {"highest_filled": -4.29, "lowest_empty": -3.47}}, "dipole_e_Å": 0.01, "positions_Å": "Ge4 1.89 4.09 23.27; Ge5 6.11 4.09 23.27; Te8 4.00 5.43 24.07; Ge20 4.00 6.99 21.32"}, {"state": "H₂ in the gas", "formula": "H₂", "bonded_neighbours_Å": {"H1": "H2 0.74"}, "loewdin_charges_e": {"H1": 0.04, "mean of all atoms": 0.04}, "homo_lumo_gap_eV": {"r²SCAN+rVV10": 10.91, "HSE06-D3(BJ)": 11.48}}]}, "notes_on_the_results": {"doubts": ["As DFT relaxed the state “Te in the second atomic layer”, Ge8–Te20 parted.", "The slab is bonded otherwise in the state “Te in the second atomic layer” than in “Te in the sixth atomic layer” (Ge8–Te20 parted), so the energy between them includes that rebuilding."]}, "run_times": ["r²SCAN+rVV10 relaxation in our DFT code, with the learned potential PET-MAD choosing the steps, 9 runs (132 atoms): 176 to 964 s each on 16 vCPUs (AMD EPYC, Intel Xeon).", "r²SCAN+rVV10 single point in our DFT code, with a search for lower electronic states, 9 runs (132 atoms): 303 to 935 s each on 16 vCPUs (AMD EPYC, AMD EPYC 9755, Intel Xeon, Intel Xeon 6975P-C, Intel Xeon Platinum 8488C).", "r²SCAN+rVV10 relaxation in our DFT code, with the learned potential PET-MAD choosing the steps (131 atoms): 1,244 s on 32 vCPUs (Intel Xeon).", "r²SCAN+rVV10 single point in our DFT code, with a search for lower electronic states (131 atoms): 414 s on 32 vCPUs (AMD EPYC 9755).", "r²SCAN+rVV10 relaxation of a molecule in our DFT code, with the learned potential PET-MAD choosing the steps (2 atoms): 15 s on 8 vCPUs (AMD EPYC).", "r²SCAN+rVV10 single point of a molecule in our DFT code, with a search for lower electronic states (2 atoms): 18 s on 8 vCPUs (AMD EPYC).", "rev-vdW-DF2 single point in our DFT code, with a search for lower electronic states, 5 runs (132 atoms): 246 to 513 s each on 16 vCPUs (Intel Xeon).", "RPBE single point in our DFT code, with a search for lower electronic states, 5 runs (132 atoms): 254 to 450 s each on 16 vCPUs (AMD EPYC, AMD EPYC 9755, Intel Xeon).", "HSE06-D3(BJ) single point in our DFT code, with a search for lower electronic states, 5 runs (132 atoms): 976 to 1,508 s each on 32 vCPUs (AMD EPYC, AMD EPYC 9755).", "ωB97M-V single point in our DFT code, with a search for lower electronic states, 2 runs (132 atoms): 6,238 to 9,661 s each on 32 vCPUs (AMD EPYC 9755, Intel Xeon).", "rev-vdW-DF2 single point in our DFT code, with a search for lower electronic states (131 atoms): 398 s on 32 vCPUs (AMD EPYC 9755).", "RPBE single point in our DFT code, with a search for lower electronic states (131 atoms): 336 s on 32 vCPUs (AMD EPYC 9755).", "HSE06-D3(BJ) single point in our DFT code, with a search for lower electronic states (131 atoms): 1,758 s on 60 vCPUs (Intel Xeon).", "rev-vdW-DF2 single point of a molecule in our DFT code, with a search for lower electronic states (2 atoms): 9 s on 8 vCPUs (AMD EPYC).", "RPBE single point of a molecule in our DFT code, with a search for lower electronic states (2 atoms): 6 s on 8 vCPUs (AMD EPYC).", "HSE06-D3(BJ) single point of a molecule in our DFT code, with a search for lower electronic states (2 atoms): 9 s on 8 vCPUs (AMD EPYC).", "ωB97M-V single point of a molecule in our DFT code, with a search for lower electronic states (2 atoms): 22 s on 8 vCPUs (AMD EPYC)."]}